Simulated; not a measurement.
{"formula": "Rb3MnCl7", "space_group": "P4/mbm", "property": "magnetic ground state among collinear orders", "method": {"name": "r²SCAN+U+rVV10 (U = 1.7 eV on Mn)", "program": "dft", "known_error": "On oxides and halides with a U in our tests, it told rightly whether a magnet has a net moment or is an antiferromagnet in 158 of 184, missed measured ordered moments by 0.3 μB on average, and gave an order to 10 of 11 that really have none. Its competing phases and elements may have used any of our builds. Put on one zero, their energies agreed within 0.13 meV per atom in nine of ten, but about one magnetic run in fifty ended in another state."}, "notes": ["The moments are spins alone, and a site's is that within a sphere whose radius is about 0.4 of its atom's shortest bond.", "A label such as Cl2 counts that element's sites, in the structure's order.", "In our tests on five chlorides and bromides, the gap in r²SCAN with a U was up to 1.5 eV too narrow."], "caution": "Some of these results are doubtful; see the notes after them.", "values": {"magnetic_order": "ferromagnetic", "kind_of_order_is_decided_in_this_method": false, "net_moment_μB_per_formula_unit": 3.0, "magnetisation_T": 0.11, "site_moments_μB": {"Mn": 3.14, "Cl2": -0.05, "Cl3": -0.05}, "list_of_orders": [{"order": "spins opposed in none of the Mn–Mn pairs at 6.75 Å and all at 6.81 Å", "energy_meV_per_magnetic_atom": -0.2}, {"order": "parallel spins", "energy_meV_per_magnetic_atom": 0}, {"order": "spins opposed in 1/4 of the Mn–Mn pairs at 6.75 Å and all at 6.81 Å", "energy_meV_per_magnetic_atom": 2.1}, {"order": "spins opposed in half of the Mn–Mn pairs at 6.75 Å and all at 6.81 Å", "energy_meV_per_magnetic_atom": 4.5}, {"order": "spins opposed in all of the Mn–Mn pairs at 6.75 Å and all at 6.81 Å", "energy_meV_per_magnetic_atom": 10.1}]}, "structure": {"cell": {"a": 9.539, "c": 6.813}, "sites": [["Rb", "2a", 0, 0, 0], ["Rb", "4h", 0.1768, 0.6768, 0.5], ["Mn", "2d", 0, 0.5, 0], ["Cl", "2b", 0, 0, 0.5], ["Cl", "4g", 0.1689, 0.6689, 0], ["Cl", "8k", 0.3814, 0.8814, 0.2393]], "relaxed_in": "r²SCAN+U+rVV10 (U = 1.7 eV on Mn)", "starting_structure": "a calculated one from the Alexandria database"}, "ground_state": {"method": "r²SCAN+U+rVV10", "program": "dft", "energy_above_hull_meV_per_atom": 44}, "notes_on_the_results": {"notes": ["By their coarse meshes of k-points, the list's energies can be several meV off.", "The magnetic order is undecided, since the lowest states are too close to rank with confidence. One of them has opposed spins and no net moment, and the values are for another.", "No state is clearly lower than this one, of those found from seven collinear starts. The list's distances and energies, per Mn, are from rougher runs with fewer k-points, on the structure relaxed from parallel spins. With the full k-points, and relaxed only where that promised a gain, the best other state lies 0.4 meV per Mn lower. That is so slight that parallel spins are shown by convention. The gap depends on the order: in r²SCAN+U+rVV10 and on the same k-points, another state, with opposed spins and no net moment, has a gap that is 0.17 eV wider. The list leaves out further states, from +5.8 up."]}}